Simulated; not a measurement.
{"material": "amorphous Sb₂₅Ge₁₉In₁₁Se₄₅", "family": "selector and phase-change alloys", "design": {"base": "Se", "second": "Sb", "second_percent": 25, "third": "Ge", "third_percent": 19, "fourth": "In", "fourth_percent": 11}, "nominal_atomic_percent": {"Ge": 19.0, "In": 11.0, "Sb": 25.0, "Se": 45.0}, "method": "One cell of this glass, which learned potentials quenched from the melt and DFT then relaxed. One cell's values scatter about the glass's. The melts were cooled under a load, which was chosen to bring six trial glasses near their measured densities. So fast a quench leaves more disorder than a real glass has, and the composition may really crystallise or unmix. VASP then calculated the cells in r²SCAN+rVV10 at one k-point, without spin. A cell counts as relaxed if no force is over 0.15 eV/Å. A learned potential proposes how the ions follow a strain or a field, and directions in which it slides are pinned. That can leave one cell's modulus a fifth too high. The moduli are Voigt's averages, an upper bound. Neighbours are counted within 0.4 Å of the sum of their covalent radii but not across four-membered rings, and their means are over the atoms. The mean bond length averages each kind of bond's median. The formation energy is from the elements' crystals and molecules, whose runs had their own cutoff and k-meshes, with no correction. The electrons' responses are plain r²SCAN's. The spectrum is of independent electrons on a finer mesh, with the empty bands raised by HSE06's shift. Tauc's line is fitted where α is 100,000 to 400,000 per cm. The index is at 1550 nm, from that spectrum alone. The index leaves out the defects' absorption, below the Tauc gap or under 0.25 eV in r²SCAN. A nearly gapless cell's index can be a fifth from the others'.", "check_against_measurements": {"summary": "Against measurements on chalcogenide films and glasses, this method's mean error, and its root-mean-square error in a change, were: density 3% low and 4% (32 cases, and 1 with no value); Young's modulus 14% low and 20% (32 cases); index 7% high and 11% (18 cases); dielectric constant κ 4% high and 24% (8 cases, and 2 with no value); Tauc gap 22% low and 29% (27 cases). Over amorphous materials of all sorts, they were 1% high and 2% for 50 bond lengths, and 1% high and 13% for 53 coordination numbers. Between like materials the Tauc gap did no better than predicting no change. There were too few cases to judge dielectric constant κ. No formation energy or thermal conductivity was compared.", "properties": {"density": {"bar": "met", "least_change_taken_as_resolved": "10%"}, "Young's modulus": {"bar": "missed, with an error in a change of 20%, against a bar of 13% and 44% for predicting no change", "least_change_taken_as_resolved": "22%"}, "refractive index": {"bar": "missed, with an error in a change of 11%, against a bar of 3.5% and 22% for predicting no change", "least_change_taken_as_resolved": "13%"}, "mean bond length": {"bar": "missed, with an error in a change of 2.7% among films, against a bar of 2% and 22% for predicting no change", "least_change_taken_as_resolved": "4%"}, "mean coordination number": {"bar": "missed, with an error in a change of 13% (15% among films), against a bar of 10% and 69% for predicting no change", "least_change_taken_as_resolved": "17%"}}, "failed": {"Tauc gap, between like materials": "an error in a change of 29%, against a bar of 9% and 24% for predicting no change"}}, "atoms_in_the_cell": {"Ge": 19, "In": 11, "Sb": 25, "Se": 45}, "density_g_per_cm3": 5.446, "youngs_modulus_gpa": 31.885, "mean_coordination": 3.18, "mean_bond_length_angstrom": 2.663, "formation_energy_ev_per_atom": -0.201, "refractive_index": 4.118, "tauc_gap_ev": 0.664, "bulk_modulus_gpa": 24.474, "shear_modulus_gpa": 12.427, "hse06_gap_between_levels_at_gamma_ev": 0.405, "failures": ["It gave no response to a field. Its gap in r²SCAN is under 0.25 eV, which is too narrow for a finite field."], "structure_from_the_learned_potential": {"cubic_cell_side_angstrom": 14.156, "positions_angstrom": {"Ge": [[11.483, 1.856, 9.5], [4.918, 5.721, 13.232], [2.109, 6.864, 5.847], [7.577, 5.976, 8.45], [9.146, 1.168, 10.024], [10.028, 11.241, 2.135], [13.596, 2.996, 6.507], [13.916, 3.387, 13.996], [7.495, 1.733, 13.988], [12.728, 8.245, 9.906], [2.556, 13.606, 13.27], [8.9, 9.163, 7.795], [7.181, 5.707, 0.045], [7.909, 7.765, 1.374], [7.924, 2.655, 11.7], [9.681, 4.139, 1.971], [10.653, 4.592, 13.941], [6.05, 13.154, 12.771], [1.877, 10.362, 0.353]], "In": [[4.219, 3.964, 3.448], [5.898, 8.531, 10.758], [13.551, 11.362, 2.774], [6.116, 6.574, 5.281], [11.673, 7.443, 2.656], [2.799, 11.268, 10.783], [11.894, 0.622, 1.688], [11.299, 12.13, 9.821], [3.911, 9.51, 7.35], [13.959, 13.567, 8.127], [12.534, 4.28, 10.133]], "Sb": [[5.419, 3.158, 7.425], [4.071, 0.733, 6.362], [8.982, 9.875, 12.481], [6.125, 11.751, 2.584], [6.781, 13.33, 6.371], [5.492, 0.073, 10.283], [3.689, 3.394, 13.217], [7.854, 1.58, 7.635], [1.077, 9.297, 7.689], [11.463, 1.444, 6.828], [8.772, 5.214, 12.095], [0.006, 3.693, 3.983], [1.038, 1.017, 3.277], [1.123, 7.23, 12.02], [2.281, 4.718, 11.014], [9.095, 11.474, 5.674], [1.362, 6.847, 1.676], [7.946, 11.99, 0.192], [3.268, 7.79, 13.869], [9.581, 3.541, 6.391], [11.753, 6.178, 6.527], [14.041, 5.207, 7.938], [2.314, 12.158, 4.885], [7.172, 0.107, 3.659], [2.981, 8.258, 3.608]], "Se": [[5.088, 6.633, 2.917], [4.395, 1.125, 3.822], [0.219, 1.016, 0.76], [11.354, 9.926, 3.755], [11.352, 8.558, 7.668], [8.389, 7.92, 9.903], [9.607, 4.588, 8.777], [2.533, 4.031, 1.413], [0.33, 3.041, 11.528], [10.009, 8.338, 0.085], [11.609, 2.472, 13.419], [4.229, 11.666, 13.148], [11.661, 6.459, 11.205], [9.767, 13.178, 3.817], [5.416, 0.671, 0.277], [5.669, 2.645, 10.836], [13.351, 6.996, 4.641], [5.258, 10.639, 9.349], [11.926, 12.258, 0.771], [13.998, 9.148, 1.124], [0.798, 10.069, 4.932], [8.428, 7.171, 6.296], [2.443, 8.603, 10.219], [7.63, 10.106, 3.96], [2.029, 12.222, 2.17], [12.023, 12.019, 7.341], [4.597, 11.003, 5.253], [8.882, 12.983, 10.394], [10.838, 2.529, 3.274], [9.211, 0.147, 0.334], [6.375, 3.903, 5.07], [1.177, 1.419, 7.145], [12.868, 0.061, 10.495], [4.349, 6.873, 7.15], [12.477, 5.925, 0.6], [9.311, 6.194, 3.159], [6.503, 9.044, 13.266], [7.283, 3.565, 1.51], [5.236, 6.017, 10.859], [2.319, 4.381, 5.262], [0.842, 11.833, 12.659], [11.78, 10.07, 11.333], [13.113, 13.812, 4.071], [1.791, 11.841, 8.269], [2.948, 14.137, 10.713]]}}, "structure_relaxed_by_dft": {"cubic_cell_side_angstrom": 14.124, "positions_angstrom": {"Ge": [[11.425, 1.856, 9.459], [4.867, 5.581, 13.278], [2.025, 6.896, 5.766], [7.515, 5.961, 8.323], [9.12, 1.164, 9.986], [10.074, 11.32, 2.275], [13.511, 3.037, 6.455], [13.823, 3.326, 13.822], [7.626, 1.694, 13.964], [12.632, 8.139, 9.795], [2.604, 13.613, 13.29], [8.802, 9.121, 7.646], [7.159, 5.684, 0.079], [7.967, 7.724, 1.379], [7.964, 2.647, 11.682], [9.789, 4.197, 1.879], [10.651, 4.692, 13.775], [6.196, 12.99, 12.748], [1.99, 10.423, 0.483]], "In": [[4.127, 3.909, 3.361], [5.892, 8.459, 10.795], [13.586, 11.353, 2.91], [6.016, 6.586, 5.224], [11.632, 7.599, 2.418], [2.752, 11.211, 10.857], [11.74, 0.464, 1.854], [11.264, 12.086, 9.763], [3.837, 9.473, 7.388], [13.887, 13.624, 8.092], [12.52, 4.244, 10.045]], "Sb": [[5.365, 3.215, 7.47], [4.185, 0.696, 6.516], [9.007, 9.839, 12.415], [6.134, 11.836, 2.673], [6.77, 13.234, 6.558], [5.464, 14.118, 10.274], [3.642, 3.219, 13.156], [7.798, 1.611, 7.634], [0.996, 9.3, 7.742], [11.401, 1.458, 6.776], [8.67, 5.267, 12.02], [13.94, 3.8, 3.881], [1.043, 1.242, 3.027], [1.09, 7.01, 11.976], [2.349, 4.595, 10.914], [9.247, 11.509, 5.743], [1.35, 6.93, 1.728], [8.099, 11.854, 0.355], [3.244, 7.675, 13.762], [9.461, 3.521, 6.296], [11.753, 6.185, 6.405], [14.06, 5.24, 7.888], [2.299, 12.237, 5.029], [7.085, 0.173, 3.818], [3.045, 8.319, 3.599]], "Se": [[5.023, 6.593, 2.83], [4.334, 1.009, 3.952], [14.091, 0.952, 0.651], [11.293, 9.9, 3.845], [11.272, 8.527, 7.549], [8.325, 7.906, 9.793], [9.561, 4.61, 8.666], [2.398, 3.845, 1.329], [0.373, 2.93, 11.4], [10.054, 8.163, 14.074], [11.489, 2.578, 13.121], [4.249, 11.639, 13.19], [11.543, 6.408, 11.135], [9.764, 13.258, 3.847], [5.573, 0.589, 0.287], [5.68, 2.572, 10.844], [13.292, 7.134, 4.55], [5.167, 10.604, 9.445], [11.977, 12.061, 0.855], [14.027, 9.117, 1.157], [0.835, 10.085, 4.955], [8.386, 7.15, 6.151], [2.334, 8.545, 10.223], [7.618, 10.199, 4.047], [2.06, 12.284, 2.271], [12.04, 11.956, 7.269], [4.573, 11.096, 5.411], [8.826, 12.943, 10.329], [10.949, 2.625, 3.251], [9.399, 0.082, 0.198], [6.238, 3.912, 5.096], [1.124, 1.562, 7.264], [12.772, 0.064, 10.486], [4.294, 6.829, 7.149], [12.545, 5.825, 0.592], [9.333, 6.186, 3.133], [6.509, 9.048, 13.264], [7.384, 3.535, 1.484], [5.261, 5.908, 10.889], [2.207, 4.43, 5.132], [0.844, 11.826, 12.757], [11.817, 10.011, 11.237], [13.25, 13.876, 4.094], [1.715, 11.818, 8.341], [2.927, 14.08, 10.726]]}}, "run_times": ["melt and quench on a learned NEP in LAMMPS, and an anneal on PET-MAD-S 1.6, 6 runs (100 atoms): 1,793 to 2,315 s each on 4 vCPUs (AMD EPYC).", "r²SCAN+rVV10 relaxation in VASP, 6 runs (100 atoms): 319 to 1,311 s each on 16 vCPUs (AMD EPYC, Intel Xeon).", "r²SCAN response to a field in VASP, 2 runs (100 atoms): 1,519 to 3,814 s each on 16 vCPUs (AMD EPYC).", "r²SCAN+rVV10 force constants in VASP, 2 runs (100 atoms): 511 to 663 s each on 16 vCPUs (AMD EPYC, Intel Xeon).", "r²SCAN+rVV10 elastic constants in VASP, 6 runs (100 atoms): 801 to 5,707 s each on 16 vCPUs (AMD EPYC).", "HSE06 levels in VASP, 4 runs (100 atoms): 249 to 293 s each on 16 vCPUs (AMD EPYC).", "r²SCAN optical spectrum in VASP, 4 runs (100 atoms): 398 to 819 s each on 16 vCPUs (AMD EPYC, Intel Xeon).", "r²SCAN response to a field in VASP, with no result, 2 runs: 172 to 8,274 s each on 16 vCPUs (AMD EPYC)."]}